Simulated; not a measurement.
{"formula": "SrAs2P", "space_group": "C2/m", "property": "optical response and colour of a metal", "method": {"name": "r²SCAN", "program": "dft", "known_error": "In our tests on 21 metals, its reflectance near 633 nm missed the measured one by 4 percentage points in the median, but by 19 to 28 in copper, TiN and AuAl₂, and in an earlier test by 38 in VN."}, "notes": ["The spectrum is that of independent particles, without local fields or spin–orbit coupling. The free electrons' damping isn't calculated, but taken as 0.1 eV. The transitions between bands are smeared by 0.1 eV, and their lifetimes, which would smooth peaks and dips, are left out.", "A reflectance is a flat surface's at normal incidence, and the colour is that of its mirror reflection in daylight. They and ε are means over polarisations. The film is free-standing and has that mean ε, and the sunlight is AM1.5G. The sphere is far smaller than the wavelength, and a value for a range is a mean over photon energy."], "caution": "The crystal's structure or ground state is in some doubt; see the notes after the results.", "values": {"unscreened_plasma_energy_of_free_electrons_eV": null, "polarisation_of_plasmon_and_onset": "none, as they are those of the mean ε", "lowest_plasmon_eV": null, "interband_onset_eV": null, "reflectance_percent": {"450 nm": 39, "550 nm": 38, "633 nm": 36, "650 nm": 36}, "permittivity_at_633_nm": {"ε1": 15, "ε2": 6.1}, "interband_ε2": {"0.5 eV": 1.1, "0.75 eV": 1.0, "1 eV": 1.8, "1.25 eV": 3.9, "1.5 eV": 4.5, "2 eV": 6.7, "3 eV": 11, "5 eV": 11}, "colour_CIELAB": {"L*": 68, "a*": -1, "b*": -1, "C*": 2}, "sunlight_absorbed_by_an_opaque_piece_percent": 64, "daylight_through_a_10_nm_film_percent": 39, "width_of_hyperbolic_range_eV": 0.0, "absorption_of_a_small_sphere_in_water_um2_per_um3": {"400 to 700 nm": 6.6, "700 to 1350 nm": 1.6}, "mean_interband_ε2_from_800_to_2500_nm": 2.5}, "structure": {"cell": {"a": 9.518, "b": 7.603, "c": 5.879, "beta": 113.1}, "sites": [["Sr", "4i", 0.1691, 0, 0.3478], ["As", "8j", 0.1322, 0.2407, 0.8085], ["P", "4i", 0.5028, 0, 0.8101]], "relaxed_in": "r²SCAN", "starting_structure": "a calculated one, made by putting other elements into a structure from the Materials Project or the Crystallography Open Database and relaxing it with the learned potential PET-OMat"}, "ground_state": {"method": "r²SCAN", "program": "dft", "energy_above_hull_meV_per_atom": 11, "magnetic_order": "none"}, "notes_on_the_results": {"notes": ["In this method it is a semimetal, whose few free carriers depend on how the Fermi level is smeared. Their plasma energy comes out about 0.3 eV (0.3 along b, 0.2 at 50° from a and 0.2 at 27° from c), which is too rough to count as a value, and the plasmon gets none either.", "Up to 8 eV, the mean ε₂ of the transitions between bands has a local peak of 14 at 3.6 eV. It is already over 1 at 0.3 eV, the lowest energy that is looked at, so no onset is given.", "At 633 nm, by axis, ε is 12 + 4.7i along b, 12 + 3.9i at 33° from a and 22 + 9.6i at 56° from c. Depending on the polarisation, the reflectance runs from 32 to 45%, a contrast of 13 points.", "The absorption of a small sphere of it in water has no strong, clear peak between 0.5 and 5 eV, but rises to 42 μm² per μm³ by 5 eV. The sphere's plasmon needs ε₁ near −3.5 and a small ε₂.", "From 4.37 eV to 6.05 eV, ε₁ is negative for one polarisation and positive for another. But to count as hyperbolic it has to be larger in size than ε₂ in both, and no such range is 0.05 eV wide. Within that stretch it comes nearest at 5.61 eV, where ε is −2.3 + 9.6i at 40° from a and 2.2 + 9.2i at 17° from c.", "The remaining notes are on the crystal's structure and ground state.", "The ground state's bands, in r²SCAN, touch or overlap only slightly, and that functional can close a real gap."]}, "run_times": {"this_property": ["r²SCAN single point with independent-particle optics (8 atoms, 175 k-points, 110 bands, k·p interpolation between the k-points): 69 s on 4 vCPUs (AMD EPYC)."]}}